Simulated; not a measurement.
{"material": "amorphous SiO₂/largely crystalline HfO₂ with an oxide layer of Ta, at 3.6×10¹⁴ cations/cm²", "family": "thinner and thicker dipole layers between amorphous silica and largely crystalline hafnia", "design": {"dopant": "Ta", "codopant": null, "share": 50, "cations": 4}, "added_cations_1e14_per_cm2": {"Ta": 3.63}, "method": "Learned potentials made this structure. NEP89 quenched the two films, and PET-MAD relaxed them, and then, with every mass set to 25 u, melted the middle of the stack at 5000 K, held it at 3200 K for 4.5 ps, cooled it to 1400 K in 9 ps and then to 100 K, and relaxed it. r²SCAN at 500 eV (PAW, Γ point, dipole correction) then relaxed it for up to 12 steps, towards 0.12 eV/Å. Atoms tagged 0 stayed where the potentials put them, and those tagged 2 moved as one body. The undoped stacks' and crystalline oxides' values were calculated beforehand in the DFT code, with the same PAW files. A threshold shift is the vacuum step of a blank, which is the same stack with a layer of HfO₂, less this stack's. The blank's layer has as many cations as this one. What HSE06 adds to the blank is taken from a blank with eight. No cell was tested for whether bonds still join the silica to the hafnia.", "check_against_measurements": "At this dose the method failed its check. With La, Al and Y, mean shifts from the blank were 0.165 V off, where predicting no shift gives 0.166, though the three came out in the measured order. From the stack with no layer, which wasn't the check's zero, they were 0.05 V off. The measured values were interpolated or scaled from other doses, and the other elements and quantities are unchecked at this one. Measured with Ta alone, in other stacks: about +0.1 V from a cap of unknown dose (Sato et al., VLSI Symposium 2008).", "limits": "There is no silicon channel, gate metal or fixed charge, and the layer was put at the interface by hand. The potentials have no explicit long-range electrostatics. PET-MAD's energies favour large dipoles more than r²SCAN's do, so it probably exaggerates differences between layers. The slab's free faces can set its gap. The melt's height is fixed by an assumed volume for each oxide, which the added thickness mostly repeats.", "note": "This is one small glass. Its step scatters from glass to glass by 0.6 to 1.2 V, depending on the layer, so only the mean of many is a prediction. A state's shares are as the DFT code divides it among the atoms, and another division would give other shares.", "zero_of_the_shifts": "The blank only adds HfO₂ to HfO₂, which should shift nothing, yet its vacuum step lies 0.21 ± 0.05 V from that of the stack with no layer, for an unknown cause. So the zero of these shifts is unsure by about that much, and those from the blank were mostly more negative than the measured ones.", "threshold_shift_of_all_cells_V": {"mean": -0.264, "standard_error": 0.068, "cells": 128, "mean_from_the_stack_with_no_layer": -0.051}, "r2SCAN": {"vacuum_step_hafnia_less_silica_eV": -1.424, "slab_gap_eV": 4.142, "highest_filled_state_shares": {"O": 0.95, "Si": 0.0, "Hf": 0.05, "Ta": 0.0}, "lowest_empty_state_shares": {"O": 0.36, "Si": 0.02, "Hf": 0.07, "Ta": 0.55}, "threshold_shift_V": -0.278, "largest_force_left_eV_per_angstrom": 0.09, "dopants": {"Ta": {"effective_coordination_number": 4.59, "oxygen_bond_angstrom": 1.915, "share_of_its_oxygens_on_Si": 0.38, "share_of_its_oxygens_on_Hf": 0.5}}, "Si_O_Si_bridges": 45, "oxygens_on_one_Si": 6, "O_O_bonds": 0}, "structure_from_the_learned_potentials": {"cell_angstrom": [10.5, 10.5, 28.0], "elements": "O Si Si O O Si Si O O Si O O Si O O O O O Si O O O O O O O O O Si O O Si O O O Si Si O O O Si O O O Si O O Si O O Si Si Si O Si O O O O Si O O Si Si Si O Si Si O O O O O O Hf O Hf Hf O O O O Hf Hf O Hf O O O O O O Hf Hf O O Hf Hf O O Hf O O Hf Hf O O O O Hf Hf O O Hf O O Hf O O O O O Hf O O Hf O Hf O Hf O O O O Hf O O O Hf O O O O Hf O O O O O Ta O Ta O O Ta O O Ta", "tags": "01110100000101101000111101010101000000001111011110100011100101011101100111221122212122111222121122112212222111121121112212121211122222121122112111111111111111", "positions_angstrom": [[0.079, 10.281, 7.599], [6.341, 4.652, 12.869], [7.972, 5.653, 10.644], [0.687, 3.514, 9.731], [1.404, 2.57, 7.395], [7.142, 3.391, 8.98], [5.028, 10.358, 6.963], [2.867, 2.865, 5.285], [10.083, 4.404, 7.618], [9.795, 4.608, 6.007], [2.537, 8.238, 8.367], [7.158, 4.966, 9.408], [1.362, 2.436, 5.774], [9.337, 4.86, 10.954], [4.893, 0.444, 11.059], [9.0, 10.304, 5.44], [8.38, 7.085, 10.12], [5.268, 10.115, 8.542], [1.043, 3.939, 8.195], [8.203, 4.44, 5.656], [8.457, 9.231, 8.894], [3.539, 6.391, 12.288], [2.391, 0.44, 11.589], [0.427, 8.927, 10.064], [4.459, 1.349, 6.66], [8.663, 9.285, 11.485], [0.972, 0.906, 5.383], [2.197, 8.497, 12.56], [0.024, 10.211, 5.961], [9.719, 2.52, 11.904], [4.045, 9.175, 6.43], [3.684, 1.396, 11.596], [6.815, 3.069, 7.439], [0.403, 8.743, 5.44], [2.076, 5.134, 7.8], [9.358, 0.05, 8.651], [3.682, 5.298, 8.022], [0.218, 3.483, 5.246], [10.279, 6.094, 5.557], [7.656, 1.917, 5.32], [4.661, 3.725, 10.38], [3.871, 8.552, 10.552], [7.114, 5.799, 12.009], [3.454, 2.664, 10.612], [0.621, 7.326, 6.18], [1.793, 6.904, 10.319], [5.813, 2.823, 9.685], [5.027, 9.622, 10.112], [6.337, 8.772, 10.48], [2.228, 7.192, 5.97], [2.866, 7.572, 11.385], [4.264, 2.882, 6.131], [7.805, 0.562, 6.185], [8.265, 0.832, 7.73], [10.099, 9.901, 11.104], [8.55, 2.819, 9.529], [4.127, 5.062, 9.584], [6.435, 10.212, 6.181], [4.238, 3.925, 7.388], [1.803, 10.037, 12.808], [4.31, 6.599, 7.268], [2.286, 1.825, 16.442], [3.308, 7.849, 6.978], [9.749, 3.348, 10.514], [1.143, 7.834, 9.096], [9.876, 0.652, 10.055], [7.058, 3.302, 5.868], [7.894, 8.589, 10.248], [5.233, 4.063, 11.842], [5.545, 3.432, 5.251], [0.199, 7.421, 7.765], [7.462, 3.587, 13.381], [9.858, 7.317, 19.024], [1.913, 7.281, 18.836], [4.292, 3.796, 21.228], [0.41, 3.799, 22.702], [6.024, 9.029, 18.597], [3.354, 7.386, 17.29], [5.707, 5.551, 20.745], [3.178, 5.546, 20.94], [2.852, 0.295, 22.75], [4.598, 7.32, 19.015], [6.955, 2.045, 22.328], [0.804, 5.593, 18.691], [8.429, 5.546, 20.94], [6.956, 9.045, 22.328], [9.532, 4.177, 15.174], [1.867, 0.424, 18.764], [7.105, 3.817, 18.894], [8.101, 7.294, 22.752], [5.661, 3.799, 22.7], [5.704, 2.049, 20.742], [3.491, 3.711, 17.23], [1.707, 9.044, 22.33], [4.617, 1.994, 17.137], [9.826, 3.756, 19.12], [1.706, 5.545, 22.33], [4.293, 7.296, 21.229], [7.422, 9.066, 17.012], [7.426, 5.553, 17.058], [1.706, 2.045, 22.328], [0.41, 0.299, 22.701], [3.249, 3.902, 15.086], [9.543, 3.796, 21.228], [9.542, 7.298, 21.228], [0.41, 7.3, 22.704], [0.456, 2.05, 20.744], [9.888, 2.055, 17.148], [9.877, 9.161, 17.177], [8.602, 7.388, 17.324], [5.988, 5.574, 18.586], [3.179, 9.045, 20.94], [9.659, 7.116, 15.404], [8.535, 3.783, 17.43], [8.102, 0.295, 22.751], [1.864, 3.756, 18.452], [8.57, 0.334, 17.374], [4.575, 3.745, 19.046], [2.851, 7.293, 22.752], [3.178, 2.048, 20.939], [7.127, 7.307, 18.83], [8.428, 9.047, 20.94], [3.384, 0.219, 17.433], [2.852, 3.795, 22.754], [2.155, 9.077, 17.08], [9.542, 0.297, 21.227], [4.574, 0.284, 19.087], [6.01, 2.053, 18.634], [7.13, 0.294, 18.841], [4.291, 0.297, 21.227], [5.66, 0.3, 22.701], [0.457, 5.55, 20.746], [8.428, 2.047, 20.938], [5.66, 7.299, 22.703], [0.744, 9.073, 18.598], [0.456, 9.049, 20.744], [0.219, 10.19, 12.543], [4.638, 9.092, 17.106], [6.957, 5.545, 22.33], [5.707, 9.049, 20.745], [4.464, 5.497, 17.186], [9.81, 0.341, 19.086], [8.102, 3.795, 22.752], [0.636, 2.063, 18.649], [8.826, 1.325, 14.627], [3.768, 1.982, 13.127], [1.772, 5.831, 16.739], [1.512, 5.662, 14.036], [0.823, 2.702, 13.949], [0.252, 5.676, 15.434], [7.395, 2.083, 17.077], [9.211, 2.794, 13.758], [2.191, 0.178, 14.242], [5.409, 5.278, 14.038], [3.527, 5.744, 14.086], [3.604, 7.144, 15.2], [9.902, 5.443, 17.298], [2.414, 2.121, 14.518]]}, "structure_after_r2SCAN": {"cell_angstrom": [10.5, 10.5, 28.0], "elements": "O Si Si O O Si Si O O Si O O Si O O O O O Si O O O O O O O O O Si O O Si O O O Si Si O O O Si O O O Si O O Si O O Si Si Si O Si O O O O Si O O Si Si Si O Si Si O O O O O O Hf O Hf Hf O O O O Hf Hf O Hf O O O O O O Hf Hf O O Hf Hf O O Hf O O Hf Hf O O O O Hf Hf O O Hf O O Hf O O O O O Hf O O Hf O Hf O Hf O O O O Hf O O O Hf O O O O Hf O O O O O Ta O Ta O O Ta O O Ta", "tags": "01110100000101101000111101010101000000001111011110100011100101011101100111221122212122111222121122112212222111121121112212121211122222121122112111111111111111", "positions_angstrom": [[0.079, 10.281, 7.599], [6.406, 4.63, 12.832], [8.046, 5.658, 10.603], [0.719, 3.49, 9.726], [1.404, 2.57, 7.395], [7.182, 3.42, 8.96], [5.028, 10.358, 6.963], [2.867, 2.865, 5.285], [10.083, 4.404, 7.618], [9.795, 4.608, 6.007], [2.537, 8.238, 8.367], [7.249, 5.003, 9.342], [1.362, 2.436, 5.774], [9.401, 4.854, 10.925], [4.958, 0.472, 11.033], [9.0, 10.304, 5.44], [8.453, 7.11, 10.15], [5.268, 10.115, 8.542], [1.043, 3.939, 8.195], [8.203, 4.44, 5.656], [8.455, 9.239, 8.905], [3.758, 6.5, 12.116], [2.426, 0.484, 11.521], [0.435, 8.925, 10.063], [4.459, 1.349, 6.66], [8.68, 9.311, 11.494], [0.972, 0.906, 5.383], [2.264, 8.552, 12.516], [0.024, 10.211, 5.961], [9.723, 2.501, 11.875], [4.045, 9.175, 6.43], [3.732, 1.421, 11.517], [6.815, 3.069, 7.439], [0.403, 8.743, 5.44], [2.076, 5.134, 7.8], [9.358, 0.05, 8.651], [3.682, 5.298, 8.022], [0.218, 3.483, 5.246], [10.279, 6.094, 5.557], [7.656, 1.917, 5.32], [4.688, 3.762, 10.367], [3.866, 8.634, 10.472], [7.186, 5.753, 11.961], [3.487, 2.684, 10.532], [0.621, 7.326, 6.18], [1.817, 6.92, 10.315], [5.87, 2.879, 9.705], [5.068, 9.645, 10.097], [6.352, 8.757, 10.482], [2.228, 7.192, 5.97], [2.914, 7.638, 11.321], [4.264, 2.882, 6.131], [7.805, 0.562, 6.185], [8.265, 0.832, 7.73], [10.121, 9.909, 11.097], [8.574, 2.816, 9.516], [4.16, 5.093, 9.574], [6.435, 10.212, 6.181], [4.238, 3.925, 7.388], [1.858, 10.094, 12.763], [4.31, 6.599, 7.268], [2.439, 2.056, 16.304], [3.308, 7.849, 6.978], [9.779, 3.337, 10.486], [1.146, 7.837, 9.091], [9.893, 0.655, 10.047], [7.058, 3.302, 5.868], [7.914, 8.597, 10.268], [5.237, 4.082, 11.845], [5.545, 3.432, 5.251], [0.199, 7.421, 7.765], [7.5, 3.521, 13.328], [10.191, 7.616, 18.616], [2.246, 7.543, 18.465], [4.674, 4.091, 20.836], [0.792, 4.093, 22.311], [6.375, 9.336, 18.19], [3.65, 7.687, 16.936], [6.09, 5.846, 20.354], [3.56, 5.84, 20.548], [3.234, 0.589, 22.359], [4.953, 7.605, 18.628], [7.338, 2.34, 21.937], [1.097, 5.886, 18.289], [8.811, 5.841, 20.549], [7.339, 9.339, 21.937], [9.652, 4.378, 14.844], [2.224, 0.666, 18.504], [7.427, 4.124, 18.564], [8.483, 7.589, 22.361], [6.043, 4.094, 22.309], [6.087, 2.344, 20.351], [3.787, 3.975, 16.928], [2.089, 9.338, 21.938], [4.882, 2.254, 16.765], [10.184, 4.054, 18.739], [2.089, 5.84, 21.939], [4.676, 7.591, 20.838], [7.711, 9.34, 16.567], [7.685, 5.844, 16.679], [2.089, 2.34, 21.937], [0.793, 0.593, 22.31], [3.326, 4.057, 14.843], [9.926, 4.091, 20.837], [9.925, 7.592, 20.837], [0.792, 7.595, 22.313], [0.838, 2.344, 20.353], [10.186, 2.396, 16.774], [10.177, 9.443, 16.757], [8.893, 7.7, 16.915], [6.295, 5.879, 18.197], [3.561, 9.34, 20.549], [9.882, 7.356, 14.955], [8.822, 4.091, 17.113], [8.484, 0.589, 22.359], [2.186, 4.073, 18.117], [8.894, 0.64, 16.828], [4.928, 4.032, 18.665], [3.234, 7.587, 22.361], [3.56, 2.342, 20.548], [7.473, 7.614, 18.437], [8.81, 9.341, 20.549], [3.688, 0.481, 17.145], [3.235, 4.09, 22.362], [2.449, 9.37, 16.74], [9.924, 0.591, 20.836], [4.957, 0.568, 18.718], [6.342, 2.341, 18.232], [7.481, 0.601, 18.353], [4.674, 0.591, 20.836], [6.042, 0.595, 22.31], [0.84, 5.845, 20.354], [8.811, 2.342, 20.547], [6.042, 7.594, 22.312], [1.034, 9.363, 18.215], [0.839, 9.344, 20.353], [0.269, 10.219, 12.517], [4.936, 9.372, 16.746], [7.339, 5.84, 21.938], [6.089, 9.344, 20.354], [4.705, 5.773, 16.82], [10.169, 0.631, 18.649], [8.485, 4.09, 22.361], [0.98, 2.319, 18.243], [8.993, 1.299, 14.644], [3.859, 2.029, 13.028], [1.973, 6.149, 16.318], [1.695, 5.796, 13.672], [0.88, 2.78, 13.806], [0.428, 5.895, 15.048], [7.665, 2.455, 16.67], [9.278, 2.805, 13.71], [2.255, 0.299, 14.165], [5.551, 5.338, 13.999], [3.693, 5.908, 13.915], [3.815, 7.426, 14.86], [10.15, 5.738, 16.915], [2.494, 2.254, 14.371]]}, "run_times": ["melt and quench of 2 cells with the learned potential PET-MAD, 64 runs (158 atoms): 1,997 to 5,531 s each on 4 vCPUs (AMD EPYC, Intel Xeon).", "r²SCAN relaxation, 128 runs (158 atoms): 118 to 1,079 s each on 16 vCPUs (AMD EPYC, Intel Xeon).", "HSE06 single point, 4 runs (158 atoms): 459 to 984 s each on 16 vCPUs (AMD EPYC, Intel Xeon)."]}